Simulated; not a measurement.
{"formula": "HoRh6Ge4", "space_group": "P-6m2", "property": "orbital make-up of the electronic states", "method": {"name": "r²SCAN, with Löwdin's projections of the states", "program": "our DFT code", "known_error": "In our tests on 61 crystals, our DFT code and VASP agreed within 0.05 eV on a centre and 1 point on a share nine times in ten, but another choice of orbitals often changes a share by 10 to 60% of itself, and typically moves a centre by 0.1 eV, or by 0.3 for an early metal's d and 0.7 for a metal's p."}, "notes": ["Our DFT code projects the states on free atoms' orbitals, made orthogonal by Löwdin's method, and our own script averages over energy, so counts and shares are approximate.", "A shell's centre is the mean energy of the middle 80% of its filled states, over all its element's atoms, and its marks are the means around their 10% and 90% points. Its count includes its share of the bonds, so a formally empty shell has one too.", "Energies are from the Fermi level, and states are counted down to −12 eV, or −17 for Ho 5d, Ge 4s and Ge 4p. A shell may have gaps between its marks, so its centre is a mean and needn't be a level. Weight in a distant band can pull a mark far out, and the centre too.", "Densities of states are of both spins, and are converged to about 5%, except beside narrow peaks and in dips. Those at the Fermi level are averaged over about 0.1 eV, so beside a steep edge they take in its tail.", "The rest of the states lies in shells that aren't named, such as most elements' outer s, or in no orbital, as between the atoms. Most metals' empty p shells aren't projected on, so their neighbours' counts and shares take in part of that weight.", "The d shell of Ho is wide enough to take in part of the neighbours' states, so its weight in the filled states and at the Fermi level can be too high.", "The remaining notes are on the crystal's structure and ground state.", "Ho is calculated as trivalent, with its 4f electrons held in the core, so their moment and levels are left out. Its PAW file is pslibrary's, regenerated with an added f projector that was set by agreement with VASP."], "values": {"filled_shells": {"Ho 5d": {"electrons_per_atom": 2.0, "centre_eV": -3.0, "lower_mark_eV": -7.8, "upper_mark_eV": -0.7}, "Rh 4d": {"electrons_per_atom": 8.4, "centre_eV": -2.7, "lower_mark_eV": -5.1, "upper_mark_eV": -1.0}, "Ge 4s": {"electrons_per_atom": 1.3, "centre_eV": -9.52, "lower_mark_eV": -11.1, "upper_mark_eV": -4.5}, "Ge 4p": {"electrons_per_atom": 2.7, "centre_eV": -4.14, "lower_mark_eV": -6.4, "upper_mark_eV": -1.3}}, "states_at_the_fermi_level_per_eV_per_atom": 0.35, "mean_states_per_eV_per_atom_in_ranges_from_the_fermi_level": {"−1.5 to 0 eV": 0.88, "−0.3 to 0 eV": 0.42, "0 to 0.3 eV": 0.31, "0 to 1.5 eV": 0.37}, "shares_at_the_fermi_level_percent": {"Rh 4d": 67, "Ge 4p": 15, "Ho 5d": 8, "Ge 4s": 5, "the rest": 5}, "states_at_the_fermi_level_per_eV_per_atom_of_its_element": {"Ho 5d": 0.32, "Rh 4d": 0.42, "Ge 4s": 0.047, "Ge 4p": 0.14}}, "structure": {"cell": {"a": 7.151, "c": 3.801}, "sites": [["Ho", "1a", 0, 0, 0], ["Rh", "3j", 0.5333, 0.4667, 0], ["Rh", "3k", 0.1983, 0.8017, 0.5], ["Ge", "1c", "1/3", "2/3", 0], ["Ge", "3k", 0.8035, 0.1965, 0.5]], "relaxed_in": "r²SCAN", "starting_structure": "a calculated one from the Materials Project"}, "ground_state": {"method": "r²SCAN", "program": "our DFT code", "energy_above_hull_meV_per_atom": 0, "magnetic_order_without_4f_moments": "none"}, "notes_on_the_results": {"notes": ["Within 1.5 eV of the Fermi level the density of states, per eV and atom and averaged over about 0.1 eV, is highest (1.70) at −1.35 eV. It stays above half of that from −2.38 to −0.93 eV, which reaches beyond those 1.5 eV. Within 1.5 eV of the Fermi level it is lowest (0.25) at +1.40 eV."]}, "run_times": {"this_property": ["Our DFT code, r²SCAN single point with density of states (11 atoms, 324 k-points, 2,057-point k-mesh for the density of states): 33 s on 16 vCPUs (AMD EPYC)."]}}